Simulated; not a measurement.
{"material": "amorphous SiO₂/largely crystalline HfO₂ with an oxide layer of 75% Te and 25% La", "family": "dipole layers between amorphous silica and largely crystalline hafnia", "design": {"dopant": "Te", "codopant": "La", "share": 25}, "added_cations_1e14_per_cm2": {"La": 1.81, "Te": 5.44}, "method": "Learned potentials made this structure. NEP89 quenched the two films, and PET-MAD relaxed them, and then, with every mass set to 25 u, melted the middle of the stack at 5000 K, held it at 3200 K for 4.5 ps, cooled it to 1400 K in 9 ps and then to 100 K, and relaxed it. r²SCAN at 500 eV (PAW, Γ point, dipole correction) then relaxed it for up to 12 steps, towards 0.12 eV/Å. Atoms tagged 0 stayed where the potentials put them, and those tagged 2 moved as one body. The undoped stacks' and crystalline oxides' values were calculated beforehand in the DFT code, with the same PAW files. A threshold shift is the vacuum step of a blank, which is the same stack with a layer of HfO₂, less this stack's.", "check_against_measurements": "This method missed its check: for six elements, differences between mean shifts were 0.32 V off, where 0.25 was allowed and predicting no change gives 0.44. That supports a large change's direction, and not its size. The other quantities are unchecked. No measured shift was compared for Te.", "limits": "There is no silicon channel, gate metal or fixed charge, and the layer was put at the interface by hand. The potentials have no explicit long-range electrostatics. PET-MAD's energies favour large dipoles more than r²SCAN's do, so it probably exaggerates differences between layers. The slab's free faces can set its gap. The melt's height is fixed by an assumed volume for each oxide, which the added thickness mostly repeats.", "note": "This is one small glass. Its step scatters from glass to glass by 0.6 to 1.2 V, depending on the layer, so only the mean of many is a prediction. A state's shares are as the DFT code divides it among the atoms, and another division would give other shares.", "zero_of_the_shifts": "The blank only adds HfO₂ to HfO₂, which should shift nothing, yet its vacuum step lies 0.26 ± 0.05 V from that of the stack with no layer, for an unknown cause. So the zero of these shifts is unsure by about that much, and those from the blank were mostly more negative than the measured ones.", "threshold_shift_of_all_cells_V": {"mean": -0.716, "standard_error": 0.081, "cells": 128, "mean_from_the_stack_with_no_layer": -0.451}, "r2SCAN": {"vacuum_step_hafnia_less_silica_eV": -1.22, "slab_gap_eV": 3.7, "highest_filled_state_shares": {"Si": 0.0, "O": 0.7, "Hf": 0.04, "Te": 0.25, "La": 0.0}, "lowest_empty_state_shares": {"Si": 0.0, "O": 0.47, "Hf": 0.04, "Te": 0.43, "La": 0.05}, "threshold_shift_V": -0.396, "largest_force_left_eV_per_angstrom": 0.503, "dopants": {"La": {"effective_coordination_number": 5.73, "oxygen_bond_angstrom": 2.464, "share_of_its_oxygens_on_Si": 0.08, "share_of_its_oxygens_on_Hf": 0.5}, "Te": {"effective_coordination_number": 3.54, "oxygen_bond_angstrom": 1.935, "share_of_its_oxygens_on_Si": 0.05, "share_of_its_oxygens_on_Hf": 0.67}}, "Si_O_Si_bridges": 47, "oxygens_on_one_Si": 2, "O_O_bonds": 0}, "structure_from_the_learned_potentials": {"cell_angstrom": [10.5, 10.5, 30.0], "elements": "Si O Si O O O O O O Si O O O O Si Si O Si O Si O O O O Si O Si Si O O Si O O Si Si Si O O O Si O Si O O O Si Si Si Si O O O O O O O O O O O Si Si O O Si O O Si O O O O Hf O O O O O O O O O O O Hf Hf Hf O Hf O O O O O Hf Hf O O Hf O Hf O O O Hf O O O O Hf Hf O O Hf O O O O Hf Hf O O Hf Hf O O Hf O O Hf O O O Hf Hf O O O Hf O Hf O Hf O Te Te O O Te O O O O O La O Te Te O O La O O O Te O O", "tags": "11101010110010101110000110000110000010011010110111100110111000100001110011112122211211121222111221212222121122212221211121121112211112211221222211111111111111111111111", "positions_angstrom": [[5.054, 9.63, 11.566], [10.467, 0.814, 10.259], [2.334, 8.681, 11.539], [9.895, 1.526, 6.237], [5.543, 8.481, 18.722], [2.95, 8.216, 5.515], [3.766, 8.918, 12.319], [3.954, 6.67, 8.94], [8.487, 3.004, 12.891], [0.1, 0.383, 11.818], [7.539, 0.433, 5.468], [5.524, 9.154, 5.44], [1.555, 7.25, 11.762], [8.316, 4.594, 7.88], [7.911, 9.443, 11.558], [4.426, 3.384, 8.763], [3.299, 2.456, 12.636], [7.228, 4.558, 9.066], [1.781, 2.601, 10.56], [0.412, 2.685, 6.78], [1.203, 8.597, 7.426], [1.874, 0.763, 8.404], [1.94, 2.366, 6.364], [7.382, 6.031, 9.767], [8.16, 6.292, 11.175], [10.326, 4.081, 6.215], [7.068, 9.426, 5.91], [8.041, 10.284, 8.51], [0.317, 2.795, 8.409], [5.248, 8.774, 10.182], [1.721, 2.793, 12.207], [9.375, 7.399, 7.46], [2.1, 6.208, 7.009], [9.219, 7.242, 5.843], [4.06, 9.236, 6.17], [2.875, 1.327, 7.214], [0.618, 1.654, 12.667], [3.12, 4.274, 8.434], [8.546, 5.795, 5.518], [7.328, 3.65, 11.933], [6.488, 9.639, 12.333], [1.636, 7.568, 6.236], [8.118, 7.845, 11.578], [5.764, 4.244, 8.41], [7.529, 3.498, 10.311], [4.603, 2.265, 11.699], [8.265, 1.59, 6.346], [4.072, 8.281, 9.173], [0.548, 6.722, 10.562], [4.501, 3.067, 10.321], [7.732, 10.072, 10.068], [0.289, 7.352, 5.31], [3.415, 0.221, 6.171], [9.757, 5.918, 11.114], [2.714, 8.77, 9.951], [9.588, 9.929, 8.174], [7.407, 5.274, 12.219], [4.725, 0.692, 11.334], [9.17, 10.211, 12.262], [7.849, 1.303, 7.924], [10.303, 8.498, 8.224], [2.657, 5.803, 8.484], [1.43, 5.867, 9.535], [7.112, 9.356, 7.542], [8.732, 4.411, 6.337], [4.313, 8.902, 7.721], [8.168, 8.371, 5.309], [1.003, 1.743, 9.421], [1.281, 9.791, 11.995], [10.47, 8.035, 9.77], [4.19, 2.051, 7.86], [7.878, 3.098, 5.844], [2.44, 7.373, 20.578], [8.051, 4.724, 17.209], [0.549, 9.78, 17.243], [0.707, 8.459, 20.883], [0.708, 4.206, 24.69], [2.518, 5.983, 19.12], [4.21, 4.206, 24.69], [0.709, 9.455, 24.691], [9.461, 1.797, 22.681], [4.107, 0.691, 21.0], [3.864, 5.459, 14.414], [7.71, 9.454, 24.69], [5.798, 7.309, 20.573], [0.74, 9.945, 19.356], [4.076, 9.962, 19.231], [4.211, 9.455, 24.69], [4.159, 4.661, 19.248], [5.96, 9.772, 22.871], [5.958, 1.799, 22.681], [9.461, 9.772, 22.87], [7.466, 8.516, 20.59], [2.386, 0.823, 18.986], [0.796, 4.746, 19.226], [2.459, 8.304, 24.261], [4.206, 7.015, 24.628], [4.028, 10.372, 17.148], [9.461, 3.055, 24.263], [9.525, 6.241, 18.912], [4.21, 5.64, 23.16], [7.712, 4.206, 24.691], [7.712, 7.013, 24.631], [4.211, 1.765, 24.638], [9.475, 7.38, 20.613], [2.459, 4.524, 22.872], [5.823, 8.605, 15.741], [4.161, 3.234, 20.747], [9.461, 4.519, 22.868], [5.96, 3.055, 24.264], [9.461, 8.304, 24.262], [5.901, 0.579, 19.253], [0.71, 7.013, 24.635], [4.211, 0.393, 23.165], [2.454, 7.05, 22.677], [4.238, 5.885, 20.999], [0.711, 1.764, 24.636], [2.451, 3.455, 18.824], [7.647, 4.577, 19.346], [5.66, 7.146, 17.218], [2.462, 1.802, 22.683], [7.977, 0.573, 20.813], [9.591, 2.153, 20.522], [2.46, 3.057, 24.265], [0.746, 0.685, 21.06], [7.653, 7.306, 17.146], [2.447, 2.09, 20.566], [5.961, 4.522, 22.873], [5.961, 7.048, 22.679], [5.878, 2.104, 20.558], [7.746, 5.942, 20.96], [5.938, 3.467, 19.001], [7.674, 3.096, 20.793], [7.711, 0.39, 23.163], [0.709, 5.642, 23.161], [1.635, 0.318, 15.127], [9.478, 3.714, 19.198], [7.71, 1.763, 24.633], [0.711, 0.392, 23.164], [0.617, 5.959, 20.959], [7.712, 5.639, 23.161], [9.463, 7.048, 22.679], [5.96, 8.305, 24.261], [2.461, 9.776, 22.874], [7.686, 9.932, 19.255], [4.397, 4.062, 15.488], [0.477, 4.9, 17.167], [2.413, 8.77, 19.083], [0.33, 9.502, 15.382], [3.663, 7.597, 16.676], [9.897, 2.355, 15.438], [2.645, 3.446, 15.788], [0.816, 3.269, 20.789], [5.925, 5.989, 19.034], [1.422, 5.491, 14.689], [1.337, 4.196, 12.829], [9.261, 6.176, 16.921], [4.0, 9.176, 15.692], [4.653, 5.104, 17.091], [4.191, 8.492, 20.839], [1.209, 1.903, 16.944], [1.221, 7.894, 15.006], [9.425, 5.074, 14.727], [5.934, 2.917, 12.408], [8.521, 3.432, 14.847], [10.027, 1.129, 18.843], [9.442, 8.969, 19.296]]}, "structure_after_r2SCAN": {"cell_angstrom": [10.5, 10.5, 30.0], "elements": "Si O Si O O O O O O Si O O O O Si Si O Si O Si O O O O Si O Si Si O O Si O O Si Si Si O O O Si O Si O O O Si Si Si Si O O O O O O O O O O O Si Si O O Si O O Si O O O O Hf O O O O O O O O O O O Hf Hf Hf O Hf O O O O O Hf Hf O O Hf O Hf O O O Hf O O O O Hf Hf O O Hf O O O O Hf Hf O O Hf Hf O O Hf O O Hf O O O Hf Hf O O O Hf O Hf O Hf O Te Te O O Te O O O O O La O Te Te O O La O O O Te O O", "tags": "11101010110010101110000110000110000010011010110111100110111000100001110011112122211211121222111221212222121122212221211121121112211112211221222211111111111111111111111", "positions_angstrom": [[5.092, 9.611, 11.54], [10.405, 0.85, 10.284], [2.367, 8.709, 11.471], [9.895, 1.526, 6.237], [4.735, 7.586, 18.283], [2.95, 8.216, 5.515], [3.79, 8.922, 12.286], [3.954, 6.67, 8.94], [8.375, 2.662, 12.779], [0.098, 0.361, 11.834], [7.539, 0.433, 5.468], [5.524, 9.154, 5.44], [1.586, 7.297, 11.725], [8.316, 4.594, 7.88], [7.927, 9.376, 11.54], [4.426, 3.384, 8.763], [3.29, 2.369, 12.62], [7.23, 4.528, 9.064], [1.789, 2.555, 10.559], [0.412, 2.685, 6.78], [1.203, 8.597, 7.426], [1.874, 0.763, 8.404], [1.94, 2.366, 6.364], [7.388, 5.983, 9.791], [8.187, 6.216, 11.192], [10.326, 4.081, 6.215], [7.068, 9.426, 5.91], [8.041, 10.284, 8.51], [0.317, 2.795, 8.409], [5.287, 8.738, 10.171], [1.704, 2.75, 12.198], [9.375, 7.399, 7.46], [2.1, 6.208, 7.009], [9.219, 7.242, 5.843], [4.06, 9.236, 6.17], [2.875, 1.327, 7.214], [0.619, 1.623, 12.701], [3.12, 4.274, 8.434], [8.546, 5.795, 5.518], [7.33, 3.534, 11.886], [6.513, 9.622, 12.328], [1.636, 7.568, 6.236], [8.085, 7.771, 11.603], [5.764, 4.244, 8.41], [7.496, 3.42, 10.26], [4.592, 2.229, 11.662], [8.265, 1.59, 6.346], [4.105, 8.268, 9.162], [0.566, 6.736, 10.564], [4.469, 3.047, 10.309], [7.739, 10.03, 10.064], [0.289, 7.352, 5.31], [3.415, 0.221, 6.171], [9.79, 5.907, 11.105], [2.755, 8.791, 9.897], [9.588, 9.929, 8.174], [7.504, 5.135, 12.21], [4.763, 0.669, 11.282], [9.205, 10.099, 12.258], [7.849, 1.303, 7.924], [10.303, 8.498, 8.224], [2.657, 5.803, 8.484], [1.436, 5.874, 9.533], [7.112, 9.356, 7.542], [8.732, 4.411, 6.337], [4.313, 8.902, 7.721], [8.168, 8.371, 5.309], [0.973, 1.723, 9.425], [1.359, 9.866, 11.839], [10.466, 8.037, 9.768], [4.19, 2.051, 7.86], [7.878, 3.098, 5.844], [1.74, 6.545, 20.231], [7.52, 3.738, 16.848], [0.034, 9.155, 16.878], [-0.027, 7.61, 20.534], [0.003, 3.359, 24.337], [1.85, 5.134, 18.808], [3.504, 3.359, 24.337], [0.004, 8.608, 24.338], [8.756, 0.95, 22.328], [3.406, -0.172, 20.626], [3.823, 4.777, 14.375], [7.004, 8.607, 24.337], [5.13, 6.482, 20.186], [0.003, 9.074, 19.04], [3.387, 9.1, 18.875], [3.505, 8.608, 24.337], [3.501, 3.808, 18.955], [5.255, 8.925, 22.518], [5.253, 0.952, 22.328], [8.755, 8.925, 22.517], [6.794, 7.703, 20.134], [1.617, -0.016, 18.654], [0.12, 3.877, 18.896], [1.754, 7.457, 23.908], [3.501, 6.168, 24.275], [3.101, 9.596, 16.754], [8.755, 2.208, 23.91], [8.561, 5.307, 18.6], [3.505, 4.793, 22.807], [7.006, 3.358, 24.338], [7.007, 6.166, 24.278], [3.506, 0.918, 24.284], [8.726, 6.496, 20.237], [1.754, 3.677, 22.519], [4.984, 7.906, 15.434], [3.485, 2.369, 20.426], [8.755, 3.672, 22.515], [5.255, 2.208, 23.911], [8.755, 7.457, 23.909], [5.211, -0.282, 18.848], [0.004, 6.166, 24.282], [3.506, -0.454, 22.812], [1.749, 6.203, 22.324], [3.586, 5.054, 20.649], [0.005, 0.917, 24.283], [1.77, 2.605, 18.482], [6.995, 3.732, 18.982], [4.842, 6.271, 16.767], [1.756, 0.955, 22.33], [7.191, -0.263, 20.554], [8.868, 1.308, 20.222], [1.754, 2.21, 23.912], [0.04, -0.16, 20.703], [6.7, 6.07, 16.272], [1.762, 1.242, 20.234], [5.256, 3.675, 22.52], [5.255, 6.201, 22.326], [5.202, 1.229, 20.187], [7.009, 5.095, 20.646], [5.251, 2.608, 18.649], [6.985, 2.265, 20.442], [7.006, -0.457, 22.81], [0.004, 4.795, 22.808], [0.678, -0.503, 14.535], [8.842, 2.803, 18.848], [7.005, 0.916, 24.28], [0.006, -0.455, 22.811], [-0.107, 5.112, 20.572], [7.007, 4.792, 22.808], [8.758, 6.2, 22.326], [5.254, 7.458, 23.908], [1.756, 8.929, 22.52], [7.152, 9.211, 18.876], [4.023, 3.194, 15.26], [-0.115, 4.29, 16.892], [1.696, 7.923, 18.733], [-0.584, 8.758, 15.126], [2.783, 6.779, 16.124], [9.426, 1.663, 15.357], [2.232, 2.61, 15.348], [0.132, 2.401, 20.46], [5.3, 5.165, 18.64], [1.257, 5.062, 14.896], [1.316, 4.148, 12.827], [8.54, 5.362, 16.521], [3.202, 8.433, 15.277], [3.846, 4.24, 16.872], [3.499, 7.655, 20.474], [0.927, 0.977, 16.479], [0.286, 7.165, 14.75], [8.812, 4.426, 14.701], [5.88, 2.916, 12.392], [8.044, 2.685, 14.741], [8.936, 0.04, 18.641], [8.779, 7.962, 18.766]]}, "run_times": ["melt and quench of 2 cells with the learned potential PET-MAD, 64 runs (167 atoms): 2,096 to 5,328 s each on 4 vCPUs (AMD EPYC, Intel Xeon).", "r²SCAN relaxation, 128 runs (167 atoms): 142 to 1,165 s each on 16 vCPUs (AMD EPYC, Intel Xeon).", "HSE06 single point, 4 runs (167 atoms): 651 to 1,505 s each on 16 vCPUs (AMD EPYC, Intel Xeon)."]}